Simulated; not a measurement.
{"guest": "H", "face": "Cu(100)", "about": "H on the face and between the atoms under it. That bears on whether it gathers at the face of a growing film of Cu, or is buried in it.", "coverage": "9 H atoms in the cell, or 15.4 on each nm². One goes under the face while the others stay on their sites.", "method": "Plane-wave PAW DFT in VASP 6.6.1, with its usual datasets at 450 eV. rev-vdW-DF2 made the structures, from the proposals of the learned potential PET-MAD. RPBE, BEEF-vdW and r²SCAN+rVV10 are single points on those, with all lengths scaled to each one's own lattice. The face is an ideal one, in a small cell with no other defect, and energies are electronic unless they say otherwise. The slab is Cu63, 10.8 Å thick with its lowest 18 atoms held, in a cell of 0.59 nm² by 24.3 Å. Its k-mesh is 3×3 for structures and 7×7 for energies, which are extrapolated from a Gaussian smearing of 0.2 eV, and have a dipole correction. The slab's runs have no spin, and each state was tested for a magnet from one start in rev-vdW-DF2. Against rev-vdW-DF2's, lengths are +2.0% in RPBE, +1.6% in BEEF-vdW, -1.0% in r²SCAN+rVV10. A depth is measured from the surface that a ball of radius 4 Å traces as it rolls over the film's nuclei. An atom is on the face where that is negative, shallow down to 2.15 Å, and deep from there to 4.3 Å.", "search": "PET-MAD relaxed 64 layers on the lone atom's sites, and DFT 3 of them. The layer is the lowest whose atoms all stay apart and on the face. The atom that goes under is PET-MAD's most weakly bound, among those whose removal moves no other by over 0.9 Å, if there are any. PET-MAD relaxed 344 starts of that atom, on the face and under it, and found 22 minima that leave the other atoms on their sites. DFT relaxed the lowest few of each zone. A zone's state is the lowest that ended there. Any structure in which whole planes of the film had slid was set aside, even if lower, since these values are for the unfaulted film. PET-MAD then tried 96 bands between near minima, and 48 pushes of the atom. A top is the highest saddle that DFT converged on the lowest route that was found between two states, and was followed down on both sides. A route may begin at any site on the face whose depth is less than −0.8 Å, since moves along the face are taken to be easier. A lower state or route may exist, and a hop this near the face needn't have the bulk's barrier. Last, as a test, each buried state with a film atom over 0.6 Å off its clean site was shaken at random, by about 0.08 Å an atom, and relaxed again. One such shake can miss an unstable state.", "known_errors": ["Our check against measurements, mostly quoted ones, had only lone atoms in pure metals, with no halogen and only two on a lattice site. It added the interstitials' zero-point energies. For the deepest H's energy against the enthalpy of solution in the bulk, in 14 cases (H), rev-vdW-DF2 was off by a mean 0.11 eV (24% of their mean size), and by 21% in the changes between them, which met our mark. The first figure is 42% in RPBE, 52% in BEEF-vdW and 23% in r²SCAN+rVV10. For the face's state against the deepest, beside the enthalpy of segregation, in 15 cases (C, S, Si and H), rev-vdW-DF2 was off by a mean 0.29 eV (23% of their mean size), and by 56% in the changes between them, which missed our mark. The first figure is 25% in RPBE, 25% in BEEF-vdW and 30% in r²SCAN+rVV10. Those on a lattice site were off by 0.70 eV (50%) and 0.75 eV (79%), against measurements that we had marked beforehand as weak.", "For the barriers against measured ones, most of which are of diffusion in the bulk and were set beside the inner hop's, in 15 cases (C, H, N and O), rev-vdW-DF2 was off by a mean 0.24 eV (18% of their mean size), and by 34% in the changes between them, which missed our mark. The first figure is 17% in RPBE, 19% in BEEF-vdW and 19% in r²SCAN+rVV10.", "In random samples, the differences between a case's states and tops moved by a mean 0.01 eV (1% of their mean size) and at most 0.10 eV, in 174 cases, with two more k-points each way in rev-vdW-DF2. Lone atoms' formation energies then moved by a mean 0.01 eV (1% of their mean size) and at most 0.14 eV, in 171 cases. The Bader charges' grid wasn't tested.", "Our DFT code, a second code with its own datasets, differed on the energies between states and tops by a mean 0.02 eV (1% of their mean size) and at most 0.14 eV, in 122 cases, and in r²SCAN+rVV10 by a mean 0.02 eV (1% of their mean size) and at most 0.15 eV, in 122 cases. It didn't repeat the formation energies.", "On lattice sites, a larger slab moved those differences in rev-vdW-DF2 by a mean 0.11 eV (13% of their mean size) and at most 0.53 eV, in 18 cases, and the formation energies by a mean 0.09 eV (5% of their mean size) and at most 0.59 eV, in 20 cases.", "Between the atoms, a larger slab moved those differences in rev-vdW-DF2 by a mean 0.08 eV (4% of their mean size) and at most 0.37 eV, in 9 cases, and the formation energies by a mean 0.05 eV (4% of their mean size) and at most 0.20 eV, in 9 cases.", "With three times the starts, on the same potential, 1 of 119 states and 1 of 15 tops were new or over 0.05 eV lower."], "states": {"on the face": {"mean_formation_energy_eV": {"from": "½ H2, in the gas", "rev-vdW-DF2": -0.02, "RPBE": 0.12, "BEEF-vdW": 0.2, "r²SCAN+rVV10": -0.15, "range": "0.35 eV, 286% of their mean size", "signs": "differ"}, "in_rev-vdW-DF2": {"depth_Å": -0.89, "height_over_the_clean_face's_outermost_atoms_Å": 0.67, "nearest_neighbours_Å": {"Cu": [1.86, 1.86, 1.86, 1.87]}, "nearest_other_guest_Å": 2.55, "bader_charge_e": -0.24, "largest_move_of_a_film_atom_Å": 0.21, "strain_energy_of_the_film_without_its_guests_on_the_structures_mesh_eV": 0.55, "wavenumbers_cm-1": "528 727 728", "it_and_its_neighbours_Å": "H 0.00 0.00 0.67; Cu 1.28 -1.27 0.21; Cu -1.28 -1.27 0.21; Cu -1.28 1.28 0.21; Cu 1.28 1.28 0.21; H 2.55 0.00 0.67; H -2.55 2.55 0.67; H -2.55 0.00 0.67; H 2.55 2.55 0.67; H -2.55 -2.55 0.67; H 0.00 -2.55 0.67; H 0.00 2.55 0.67; H 2.55 -2.55 0.67"}}, "shallow": {"energy_over_that_on_the_face_eV": {"rev-vdW-DF2": -0.09, "RPBE": -0.2, "BEEF-vdW": -0.3, "r²SCAN+rVV10": 0.05, "range": "0.35 eV, 219% of their mean size", "signs": "differ"}, "in_rev-vdW-DF2": {"depth_Å": 1.92, "height_over_the_clean_face's_outermost_atoms_Å": -1.75, "nearest_neighbours_Å": {"Cu": [1.82, 1.82, 1.83, 1.83, 1.87]}, "nearest_other_guest_Å": 3.51, "bader_charge_e": -0.2, "largest_move_of_a_film_atom_Å": 1.37, "strain_energy_of_the_film_without_its_guests_on_the_structures_mesh_eV": 0.8, "wavenumbers_cm-1": "441 733 771", "it_and_its_neighbours_Å": "H 0.00 0.00 -1.75; Cu 1.28 -1.29 -1.80; Cu -1.29 -1.29 -1.80; Cu 1.27 1.31 -1.83; Cu -1.27 1.31 -1.83; Cu 0.00 0.01 -3.62; H -1.62 -1.26 1.10; H 1.54 1.28 1.14; H 1.62 -1.26 1.10; H -1.54 1.28 1.14; H 1.53 -3.80 1.12; H 3.82 -3.33 0.17; H 3.82 0.86 0.19; H -1.53 -3.80 1.12"}}, "deep": {"energy_over_that_on_the_face_eV": {"rev-vdW-DF2": 0.3, "RPBE": 0.27, "BEEF-vdW": 0.27, "r²SCAN+rVV10": 0.35, "range": "0.08 eV, 27% of their mean size", "signs": "agree"}, "in_rev-vdW-DF2": {"depth_Å": 3.21, "height_over_the_clean_face's_outermost_atoms_Å": -3.49, "nearest_neighbours_Å": {"Cu": [1.84, 1.84, 1.84, 1.84, 1.85, 1.88]}, "nearest_other_guest_Å": 4.85, "bader_charge_e": -0.21, "largest_move_of_a_film_atom_Å": 0.21, "strain_energy_of_the_film_without_its_guests_on_the_structures_mesh_eV": 0.49, "wavenumbers_cm-1": "607 714 733", "it_and_its_neighbours_Å": "H 0.00 0.00 -3.49; Cu 1.30 1.30 -3.52; Cu 1.30 -1.30 -3.52; Cu -1.30 -1.30 -3.52; Cu -1.30 1.30 -3.52; Cu 0.00 0.00 -1.64; Cu 0.00 0.00 -5.37; H 2.43 0.00 0.70; H -2.54 2.54 0.69; H -2.43 0.00 0.70; H 2.54 2.54 0.69; H -2.54 -2.54 0.69; H 0.00 -2.43 0.70; H 0.00 2.43 0.71; H 2.54 -2.54 0.69"}}}, "barriers": {"rates": "By transition-state theory for one atom, at kT/h over the highest in free energy of the top and the two states, with no tunnelling or count of equivalent paths. Only that atom vibrates, harmonically and as in rev-vdW-DF2, with modes under 50 cm⁻¹ raised to that. At a top it has the two modes across its own motion.", "°C": [200, 300, 400], "from the face to the shallow state": {"route": "PET-MAD's route has 9 saddles, of which DFT tried the highest 4.", "inward": {"barrier_eV": {"rev-vdW-DF2": 0.3, "RPBE": 0.22, "BEEF-vdW": 0.11, "r²SCAN+rVV10": 0.43, "range": "0.32 eV, 121% of their mean size"}, "rev-vdW-DF2_zero_point_change_to_the_top_eV": -0.01, "rev-vdW-DF2_prefactor_at_300_°C_per_s": "7.6e+12", "log10_rate_constant_per_s": {"rev-vdW-DF2": [9.7, 10.3, 10.7], "RPBE": [10.5, 11.0, 11.3], "BEEF-vdW": [11.7, 11.9, 12.1], "r²SCAN+rVV10": [8.3, 9.1, 9.7], "range": [3.4, 2.8, 2.4]}}, "outward": {"barrier_eV": {"rev-vdW-DF2": 0.38, "RPBE": 0.43, "BEEF-vdW": 0.41, "r²SCAN+rVV10": 0.38, "range": "0.05 eV, 12% of their mean size"}, "rev-vdW-DF2_zero_point_change_to_the_top_eV": 0.0, "rev-vdW-DF2_prefactor_at_300_°C_per_s": "7.0e+12", "log10_rate_constant_per_s": {"rev-vdW-DF2": [8.8, 9.5, 10.0], "RPBE": [8.3, 9.1, 9.7], "BEEF-vdW": [8.5, 9.3, 9.8], "r²SCAN+rVV10": [8.8, 9.5, 10.0], "range": [0.5, 0.4, 0.3]}}, "top_in_rev-vdW-DF2": {"height_over_the_clean_face's_outermost_atoms_Å": -0.65, "nearest_neighbours_Å": {"Cu": [1.69, 1.71, 1.77, 1.78]}, "nearest_other_guest_Å": 2.44, "bader_charge_e": -0.24, "largest_move_of_a_film_atom_Å": 0.81, "strain_energy_of_the_film_without_its_guests_on_the_structures_mesh_eV": 1.03, "wavenumbers_cm-1": "844 1048", "it_and_its_neighbours_Å": "H 0.00 0.00 -0.65; Cu -0.33 -1.32 -1.67; Cu 1.21 -0.61 0.38; Cu -0.32 1.34 -1.77; Cu -1.49 0.23 0.29; H -1.79 -1.01 1.31; H 2.00 0.83 1.05; H 2.64 -1.25 1.10; H -0.60 1.59 1.09; H 1.96 3.47 0.83; H -3.10 -3.55 0.44; H -2.97 1.39 0.31; H -0.71 -3.42 1.07"}, "minima_on_its_two_sides_in_rev-vdW-DF2": {"outer": {"is": "with a further guest on another site", "eV_against_the_top_on_the_structures_mesh": -0.43}, "inner": {"is": "with a further guest on another site", "depth_Å": 0.57, "eV_against_the_top_on_the_structures_mesh": -0.32}}}, "from the shallow state to the deep state": {"route": "PET-MAD's route has 8 saddles, of which DFT tried the highest 4. DFT tried the tops of 2 routes.", "inward": {"barrier_eV": {"rev-vdW-DF2": 0.61, "RPBE": 0.68, "BEEF-vdW": 0.69, "r²SCAN+rVV10": 0.59, "range": "0.10 eV, 16% of their mean size"}, "rev-vdW-DF2_zero_point_change_to_the_top_eV": 0.05, "rev-vdW-DF2_prefactor_at_300_°C_per_s": "6.1e+12", "log10_rate_constant_per_s": {"rev-vdW-DF2": [5.7, 6.9, 7.8], "RPBE": [5.0, 6.4, 7.3], "BEEF-vdW": [4.9, 6.3, 7.2], "r²SCAN+rVV10": [6.0, 7.2, 8.0], "range": [1.1, 0.9, 0.8]}}, "outward": {"barrier_eV": {"rev-vdW-DF2": 0.23, "RPBE": 0.2, "BEEF-vdW": 0.13, "r²SCAN+rVV10": 0.29, "range": "0.16 eV, 75% of their mean size"}, "rev-vdW-DF2_zero_point_change_to_the_top_eV": 0.05, "rev-vdW-DF2_prefactor_at_300_°C_per_s": "7.0e+12", "log10_rate_constant_per_s": {"rev-vdW-DF2": [9.9, 10.4, 10.8], "RPBE": [10.2, 10.7, 11.0], "BEEF-vdW": [11.0, 11.3, 11.6], "r²SCAN+rVV10": [9.2, 9.9, 10.3], "range": [1.8, 1.4, 1.3]}}, "top_in_rev-vdW-DF2": {"depth_Å": 2.77, "height_over_the_clean_face's_outermost_atoms_Å": -2.93, "nearest_neighbours_Å": {"Cu": [1.61, 1.62, 1.62]}, "nearest_other_guest_Å": 4.25, "bader_charge_e": -0.22, "largest_move_of_a_film_atom_Å": 0.26, "strain_energy_of_the_film_without_its_guests_on_the_structures_mesh_eV": 0.63, "wavenumbers_cm-1": "1331 1468", "it_and_its_neighbours_Å": "H 0.00 0.00 -2.93; Cu 0.00 0.83 -1.55; Cu 1.36 -0.61 -3.57; Cu -1.36 -0.61 -3.57; H 2.49 0.74 0.73; H -2.51 3.29 0.71; H -2.49 0.74 0.73; H 2.51 3.29 0.71; H -2.47 -1.81 0.65; H 0.00 -0.46 1.29; H 0.00 -3.49 1.19; H 2.47 -1.82 0.65"}, "minima_on_its_two_sides_in_rev-vdW-DF2": {"outer": {"is": "with a further guest on another site", "depth_Å": 2.5, "eV_against_the_top_on_the_structures_mesh": -0.17}, "inner": {"is": "with a further guest on another site", "depth_Å": 3.23, "eV_against_the_top_on_the_structures_mesh": -0.27}}}}, "doubts": ["Some of these results are doubtful; see the notes after them."], "notes_on_the_results": {"doubts": ["The shallow state has one of the film's atoms 1.3 Å off its site, so its energy includes that rearrangement.", "The shallow state isn't the lowest that was found. A structure with a further guest on another site lies 0.05 eV lower, in rev-vdW-DF2 on the structures' mesh, and such structures weren't sought for themselves.", "The deep state isn't the lowest that was found. A structure with a further guest on another site lies 0.03 eV lower, in rev-vdW-DF2 on the structures' mesh, and such structures weren't sought for themselves.", "The top before the shallow state has a minimum on its outer side that lies 0.07 eV under that side's state, so the barrier from there is that much higher.", "The top before the shallow state is mainly a motion of other atoms than the one that goes in, so its prefactors are rough."]}, "run_times": ["rev-vdW-DF2 single points on a crystal at several volumes in VASP (1 atoms): 406 s on 16 vCPUs (AMD EPYC).", "RPBE single points on a crystal at several volumes in VASP (1 atoms): 24 s on 16 vCPUs (AMD EPYC).", "BEEF-vdW single points on a crystal at several volumes in VASP (1 atoms): 333 s on 16 vCPUs (AMD EPYC).", "r²SCAN+rVV10 single points on a crystal at several volumes in VASP (1 atoms): 81 s on 16 vCPUs (AMD EPYC).", "a search with the learned potential PET-MAD, 9 runs (63 to 72 atoms): 22 to 4,279 s each on 16 vCPUs (AMD EPYC, Intel Xeon).", "rev-vdW-DF2 relaxation of a slab in VASP, with the learned potential PET-MAD choosing the steps, 23 runs (63 to 72 atoms): 403 to 3,024 s each on 16 vCPUs (AMD EPYC, Intel Xeon).", "rev-vdW-DF2 single point on a slab in VASP, with Bader's charges by critic2, 9 runs (63 to 72 atoms): 1,246 to 2,110 s each on 16 vCPUs (AMD EPYC, Intel Xeon).", "RPBE, BEEF-vdW and r²SCAN+rVV10 single points on a slab in VASP, 6 runs (63 to 72 atoms): 5,183 to 11,353 s each on 16 vCPUs (AMD EPYC, Intel Xeon).", "rev-vdW-DF2 test for spin in VASP (63 atoms): 1,705 s on 16 vCPUs (AMD EPYC).", "rev-vdW-DF2 test for spin, force constants of a guest, and single point without it in VASP, 6 runs (72 atoms): 2,278 to 7,816 s each on 16 vCPUs (AMD EPYC, Intel Xeon).", "rev-vdW-DF2 search for a saddle in VASP, with the learned potential PET-MAD choosing the steps, 9 runs (72 atoms): 1,273 to 3,420 s each on 16 vCPUs (AMD EPYC, Intel Xeon).", "rev-vdW-DF2 relaxations from a saddle's two sides in VASP, with the learned potential PET-MAD choosing the steps, 2 runs (72 atoms): 2,347 to 5,792 s each on 16 vCPUs (AMD EPYC).", "rev-vdW-DF2 band between two minima in VASP, with the learned potential PET-MAD choosing the steps (72 atoms): 19,969 s on 32 vCPUs (AMD EPYC).", "rev-vdW-DF2 relaxation of a molecule, and its single points in four functionals, in VASP (2 atoms): 132 s on 16 vCPUs (AMD EPYC)."]}